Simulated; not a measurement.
{"material": "Pd₂Si on diamond(111)", "family": "contacts to diamond", "design": {"semiconductor": "diamond", "face": "(111)", "contact": "Pd2Si", "termination": null}, "name": "Pd₂Si on diamond(111)", "semiconductor": "diamond", "semiconductor_face": "(111)", "contact": "Pd2Si", "contact_structure": "Fe₂P type", "contact_space_group": "P-62m", "spin": "none, so any magnetic order is left out", "terminating_element": null, "segregated_element": null, "method": "Periodic cells of alternating semiconductor and contact, each with two interfaces and its own orientation of the contact, which takes the strain. The learned potential PET-MAD chose each cell's endings and arrangement. Our DFT code then relaxed all but the semiconductor's middle in r²SCAN (PAW, 480 eV). A barrier joins r²SCAN's Fermi level to the bulk's HSE06 band edges through the electrostatic potential in that middle, with spin–orbit coupling in the valence edge. It and the interface energy are means of the cell's two interfaces. The interface energy is against the bulk semiconductor and the strained contact, whose strain energy is the learned potential's, at the chemical potentials given, which are in the middle of any range that is left free, and against the pure element for any added atoms. That with no reservoir has each cell at the potentials that favour it least, of those that the two crystals allow. A relaxation has settled once its forces are under 0.12 eV/Å and the next step promises under 0.03 eV, or once they are under 0.35 eV/Å and two steps have gained under 0.03 eV.", "check_against_measurements": {"summary": "This method failed its comparison with measurements on such contacts. Against published hole barriers of 38 contacts on bare or terminated diamond, it was 0.62 eV off (root mean square), and 0.31 eV too high on average. The difference between two contacts or terminations was 0.66 eV off, which ties with the 0.67 eV of predicting none. Compounds and interface energies are unchecked. That comparison came before terminated faces were made to keep their order, and a rerun of most of those cases was no better. The calculated gap is 5.30 eV, against a measured 5.47 (as quoted by Baumann and Nemanich, Journal of Applied Physics 83, 2072, 1998). So these values are this method's, and aren't known to be a real contact's.", "properties": {}}, "notes": ["with one cell, the barrier is that of the arrangement found, and another search could give a different one", "every interface is clean and at 0 K; the search lets the outer 3 to 4 Å of each crystal mix, which for a reactive metal can take up most or all of the contact, as that may be only 11 Å thick", "the search is short and can miss the lowest arrangement, and the barriers have no image lowering or band bending", "the k-mesh is shifted to leave out the zone's centre, so states at a band's very edge aren't sampled; a negative barrier means that the Fermi level lies in the band, and its size is rough", "VASP supplied the band edges' small steps from the k-mesh to the true extrema, and the spin–orbit shift"], "electron_barrier_eV": 4.09, "hole_barrier_eV": 1.21, "hse06_band_gap_eV": 5.3, "interface_energy_J_per_m2": 3.97, "interface_energy_with_no_reservoir_J_per_m2": 4.29, "values_are": "means over the cells", "cells_without_a_result": 0, "barrier_standard_error_eV": 0.14, "barrier_standard_error_is": "from the 0.14 eV by which such a contact's cells usually scatter", "chemical_potentials_against_the_elements_eV": {"C": 0.0, "Pd": -0.52, "Si": -1.04}, "cells": [{"contact_face": "(0001)", "contact_strains_percent": [2.9, 2.9], "area_angstrom2": 38.4, "formula": "C140Pd27Si15", "electron_barrier_eV": 4.09, "hole_barrier_eV": 1.21, "interface_energy_J_per_m2": 3.97, "rough_electron_barriers_at_the_semiconductors_upper_and_lower_faces_from_the_field_in_its_middle_eV": [4.0, 4.18], "k_mesh": [6, 6, 1], "largest_force_eV_per_angstrom": 0.253, "relaxation_settled": true, "thickest_mixed_layer_angstrom": 0.0, "contact_atoms": 42, "contact_atoms_over_3.6_angstrom_from_the_semiconductors": 30, "structure_from_the_learned_potential": {"lattice_angstrom": [[-1.259, 6.541, 0.0], [-5.035, -4.361, 0.0], [2.034, -1.26, 36.709]], "species": ["Pd", "Pd", "Si", "Pd", "Pd", "Pd", "Si", "Si", "Pd", "C", "C", "C", "C", "C", "C", "C", "C", "C", "C", "C", "C", "C", "C", "C", "C", "C", "C", "C", "C", "C", "C", "C", "C", "C", "C", "C", "C", "C", "C", "C", "C", "C", "C", "C", "C", "C", "C", "C", "C", "C", "C", "C", "C", "C", "C", "C", "C", "C", "C", "C", "C", "C", "C", "C", "C", "C", "C", "C", "C", "C", "C", "C", "C", "C", "C", "C", "C", "C", "C", "C", "C", "C", "C", "C", "C", "C", "C", "C", "C", "C", "C", "C", "C", "C", "C", "C", "C", "C", "C", "C", "C", "C", "C", "C", "C", "C", "C", "C", "C", "C", "C", "C", "C", "C", "C", "C", "C", "C", "C", "C", "C", "C", "C", "C", "C", "C", "C", "C", "C", "C", "C", "C", "C", "C", "C", "C", "C", "C", "C", "C", "C", "C", "C", "C", "C", "C", "C", "C", "C", "Si", "Si", "Si", "Pd", "Pd", "Pd", "Pd", "Si", "Pd", "Pd", "Pd", "Pd", "Pd", "Si", "Si", "Si", "Pd", "Pd", "Pd", "Pd", "Pd", "Pd", "Si", "Si", "Si", "Pd", "Pd", "Pd", "Pd", "Pd", "Pd", "Si", "Si"], "cartesian_positions_angstrom": [[-0.918, 2.248, -14.306], [-2.553, -0.463, -14.279], [-3.267, 3.023, -14.205], [-5.106, 1.492, -14.079], [-3.744, -2.415, -12.746], [-2.116, 4.38, -12.715], [-4.689, -0.233, -12.465], [-0.424, 0.228, -12.465], [-2.6, 1.432, -12.254], [-3.776, -2.179, -10.573], [-2.503, 4.365, -10.548], [-5.007, 0.005, -10.532], [-0.029, 0.023, -10.541], [-3.747, 2.167, -10.467], [-2.52, 0.064, -10.472], [-1.303, 2.17, -10.466], [-2.514, -1.436, -10.145], [-5.035, 2.917, -10.108], [-5.035, -1.458, -10.093], [-1.261, 5.095, -10.064], [-2.522, 2.927, -10.019], [-3.774, 0.736, -9.978], [-1.265, 0.742, -9.974], [-2.525, -1.442, -8.489], [-5.028, 2.916, -8.482], [-5.038, -1.458, -8.481], [-1.253, 5.098, -8.48], [-2.518, 2.921, -8.451], [-3.779, 0.731, -8.441], [-1.255, 0.73, -8.437], [-3.778, 3.65, -7.975], [-3.779, -0.723, -7.969], [-5.028, -2.902, -7.965], [-1.254, 3.644, -7.973], [-1.263, -0.731, -7.97], [-5.034, 1.465, -7.97], [-2.519, 1.461, -7.943], [-3.774, 3.637, -6.421], [-3.783, -0.733, -6.418], [-5.032, -2.912, -6.419], [-1.254, 3.634, -6.424], [-1.261, -0.728, -6.425], [-5.037, 1.459, -6.424], [-2.516, 1.457, -6.413], [-2.513, 4.364, -5.907], [-5.039, 0.004, -5.906], [-0.001, -0.004, -5.903], [-3.775, -2.185, -5.904], [-2.521, -0.001, -5.908], [-3.776, 2.182, -5.905], [-1.255, 2.18, -5.904], [-5.037, -4.362, -4.364], [-5.035, -0.002, -4.366], [-3.776, 2.182, -4.364], [-2.519, 4.358, -4.367], [-2.52, -0.0, -4.368], [-1.255, 2.176, -4.364], [-3.774, -2.182, -4.366], [-5.032, -1.456, -3.852], [-1.26, 5.086, -3.854], [-3.777, 0.727, -3.852], [-5.036, 2.909, -3.852], [-1.262, 0.722, -3.851], [-2.513, 2.908, -3.851], [-2.517, -1.452, -3.855], [-5.036, -1.454, -2.313], [-1.259, 5.088, -2.313], [-3.777, 0.727, -2.313], [-5.036, 2.907, -2.313], [-1.259, 0.727, -2.313], [-2.518, 2.907, -2.313], [-2.518, -1.454, -2.313], [-3.777, -0.727, -1.799], [-5.036, 1.454, -1.799], [-2.518, 1.454, -1.799], [-3.777, 3.634, -1.799], [-5.036, -2.907, -1.799], [-1.259, 3.634, -1.799], [-1.259, -0.727, -1.799], [-3.777, -0.727, -0.257], [-5.036, 1.454, -0.257], [-2.518, 1.454, -0.257], [-3.777, 3.634, -0.257], [-5.036, -2.907, -0.257], [-1.259, 3.634, -0.257], [-1.259, -0.727, -0.257], [-2.518, 0.0, 0.257], [-3.777, 2.18, 0.257], [-1.259, 2.18, 0.257], [-2.518, 4.361, 0.257], [-3.777, -2.18, 0.257], [-5.036, 0.0, 0.257], [-1.259, 6.541, 0.257], [-2.518, 0.0, 1.799], [-3.777, 2.18, 1.799], [-1.259, 2.18, 1.799], [-2.518, 4.361, 1.799], [-3.777, -2.18, 1.799], [-5.036, 0.0, 1.799], [-1.259, 6.541, 1.799], [-1.259, 0.727, 2.313], [-2.518, 2.907, 2.313], [-5.036, -1.454, 2.313], [-1.259, 5.088, 2.313], [-2.518, -1.454, 2.313], [-3.777, 0.727, 2.313], [-5.036, 2.907, 2.313], [-1.257, 0.73, 3.852], [-2.518, 2.91, 3.851], [-5.035, -1.45, 3.854], [-1.259, 5.089, 3.855], [-2.516, -1.454, 3.851], [-3.775, 0.732, 3.855], [-5.039, 2.907, 3.85], [-5.036, 1.458, 4.361], [-3.774, -0.724, 4.364], [-5.035, -2.904, 4.366], [-3.781, 3.632, 4.36], [-1.259, -0.724, 4.365], [-1.26, 3.633, 4.364], [-2.514, 1.459, 4.368], [-5.033, 1.446, 5.903], [-3.78, -0.724, 5.911], [-3.773, 3.64, 5.902], [-1.251, -0.724, 5.907], [-5.034, -2.904, 5.914], [-1.259, 3.632, 5.912], [-2.519, 1.455, 5.916], [-6.287, 2.183, 6.408], [-3.778, 2.188, 6.403], [-2.515, 4.364, 6.423], [-3.775, -2.178, 6.412], [-2.514, -0.002, 6.418], [-5.038, -0.004, 6.424], [-1.26, 2.178, 6.432], [-2.515, 4.364, 7.98], [-2.512, 0.003, 7.975], [-5.026, -0.007, 7.977], [-3.776, 2.196, 7.99], [0.009, 0.012, 7.999], [-3.785, -2.184, 8.011], [-1.255, 2.181, 8.048], [-5.033, 2.911, 8.341], [-3.776, 0.741, 8.46], [-1.242, 5.093, 8.461], [-2.524, -1.456, 8.471], [-2.521, 2.917, 8.483], [-1.254, 0.716, 8.486], [-5.029, -1.449, 8.5], [-3.739, 0.858, 10.379], [-1.251, 5.115, 10.388], [-2.58, -1.544, 10.419], [-1.308, 0.56, 10.653], [-2.62, 3.001, 10.661], [-4.896, -1.313, 10.726], [-5.062, 2.308, 11.852], [-1.231, 2.076, 12.548], [-3.196, 0.156, 12.662], [-1.775, 4.596, 12.706], [-3.064, 2.633, 14.08], [-4.924, -1.25, 14.267], [-0.827, 0.357, 14.15], [-2.51, -1.595, 14.303], [-5.034, 1.243, 14.17], [-1.341, 2.01, 15.834], [-1.824, 4.6, 15.814], [-3.22, 0.368, 15.794], [-3.825, -3.297, 15.891], [-2.946, 2.606, 17.547], [-4.947, -1.162, 17.402], [-0.951, 0.285, 17.575], [-2.522, -1.595, 17.512], [-5.06, 1.309, 17.541], [-1.201, 2.136, 19.173], [-1.699, 4.55, 19.17], [-3.356, 0.32, 19.174], [-3.786, -3.056, 19.203], [-2.907, 2.582, 20.916], [-4.948, -1.142, 21.002], [-0.984, 0.283, 20.635], [-2.524, -1.652, 20.881], [-5.048, 1.304, 20.786]]}, "structure_relaxed_in_r2scan": {"lattice_angstrom": [[-1.259, 6.541, 0.0], [-5.035, -4.361, 0.0], [1.822, -1.16, 36.691]], "species": ["Pd", "Pd", "Si", "Pd", "Pd", "Pd", "Si", "Si", "Pd", "C", "C", "C", "C", "C", "C", "C", "C", "C", "C", "C", "C", "C", "C", "C", "C", "C", "C", "C", "C", "C", "C", "C", "C", "C", "C", "C", "C", "C", "C", "C", "C", "C", "C", "C", "C", "C", "C", "C", "C", "C", "C", "C", "C", "C", "C", "C", "C", "C", "C", "C", "C", "C", "C", "C", "C", "C", "C", "C", "C", "C", "C", "C", "C", "C", "C", "C", "C", "C", "C", "C", "C", "C", "C", "C", "C", "C", "C", "C", "C", "C", "C", "C", "C", "C", "C", "C", "C", "C", "C", "C", "C", "C", "C", "C", "C", "C", "C", "C", "C", "C", "C", "C", "C", "C", "C", "C", "C", "C", "C", "C", "C", "C", "C", "C", "C", "C", "C", "C", "C", "C", "C", "C", "C", "C", "C", "C", "C", "C", "C", "C", "C", "C", "C", "C", "C", "C", "C", "C", "C", "Si", "Si", "Si", "Pd", "Pd", "Pd", "Pd", "Si", "Pd", "Pd", "Pd", "Pd", "Pd", "Si", "Si", "Si", "Pd", "Pd", "Pd", "Pd", "Pd", "Pd", "Si", "Si", "Si", "Pd", "Pd", "Pd", "Pd", "Pd", "Pd", "Si", "Si"], "cartesian_positions_angstrom": [[-0.725, 2.129, -14.183], [-2.251, -0.563, -14.286], [-3.055, 3.079, -14.182], [-4.872, 1.453, -14.037], [-3.503, -2.507, -12.674], [-1.875, 4.326, -12.646], [-4.432, -0.3, -12.466], [-0.367, 0.226, -12.518], [-2.624, 1.417, -12.288], [-3.768, -2.188, -10.555], [-2.509, 4.36, -10.534], [-5.007, -0.02, -10.55], [-0.022, 0.013, -10.556], [-3.751, 2.156, -10.479], [-2.522, 0.043, -10.481], [-1.294, 2.164, -10.488], [-2.514, -1.441, -10.122], [-5.034, 2.9, -10.101], [-5.041, -1.474, -10.095], [-1.256, 5.086, -10.076], [-2.521, 2.914, -10.026], [-3.777, 0.721, -9.99], [-1.262, 0.731, -9.997], [-2.522, -1.445, -8.494], [-5.033, 2.903, -8.49], [-5.044, -1.464, -8.492], [-1.254, 5.091, -8.492], [-2.522, 2.917, -8.461], [-3.79, 0.722, -8.451], [-1.253, 0.723, -8.456], [-3.78, 3.639, -7.979], [-3.784, -0.732, -7.975], [-5.032, -2.91, -7.972], [-1.26, 3.639, -7.974], [-1.26, -0.732, -7.973], [-5.04, 1.456, -7.967], [-2.521, 1.453, -7.961], [-3.781, 3.638, -6.425], [-3.785, -0.732, -6.423], [-5.033, -2.91, -6.423], [-1.257, 3.635, -6.424], [-1.266, -0.728, -6.423], [-5.043, 1.46, -6.423], [-2.516, 1.456, -6.425], [-2.518, 4.362, -5.914], [-5.039, 0.006, -5.909], [-0.006, -0.002, -5.906], [-3.778, -2.182, -5.908], [-2.526, 0.001, -5.914], [-3.776, 2.18, -5.915], [-1.257, 2.181, -5.911], [-5.04, -4.361, -4.365], [-5.035, -0.001, -4.366], [-3.78, 2.183, -4.373], [-2.518, 4.36, -4.371], [-2.52, -0.001, -4.37], [-1.261, 2.182, -4.368], [-3.775, -2.181, -4.367], [-5.035, -1.456, -3.854], [-1.26, 5.086, -3.855], [-3.777, 0.729, -3.856], [-5.037, 2.906, -3.854], [-1.262, 0.728, -3.854], [-2.521, 2.907, -3.855], [-2.517, -1.454, -3.854], [-5.036, -1.454, -2.313], [-1.259, 5.088, -2.313], [-3.777, 0.727, -2.313], [-5.036, 2.907, -2.313], [-1.259, 0.727, -2.313], [-2.518, 2.907, -2.313], [-2.518, -1.454, -2.313], [-3.777, -0.727, -1.799], [-5.036, 1.454, -1.799], [-2.518, 1.454, -1.799], [-3.777, 3.634, -1.799], [-5.036, -2.907, -1.799], [-1.259, 3.634, -1.799], [-1.259, -0.727, -1.799], [-3.777, -0.727, -0.257], [-5.036, 1.454, -0.257], [-2.518, 1.454, -0.257], [-3.777, 3.634, -0.257], [-5.036, -2.907, -0.257], [-1.259, 3.634, -0.257], [-1.259, -0.727, -0.257], [-2.518, 0.0, 0.257], [-3.777, 2.18, 0.257], [-1.259, 2.18, 0.257], [-2.518, 4.361, 0.257], [-3.777, -2.18, 0.257], [-5.036, 0.0, 0.257], [-1.259, 6.541, 0.257], [-2.518, 0.0, 1.799], [-3.777, 2.18, 1.799], [-1.259, 2.18, 1.799], [-2.518, 4.361, 1.799], [-3.777, -2.18, 1.799], [-5.036, 0.0, 1.799], [-1.259, 6.541, 1.799], [-1.259, 0.727, 2.313], [-2.518, 2.907, 2.313], [-5.036, -1.454, 2.313], [-1.259, 5.088, 2.313], [-2.518, -1.454, 2.313], [-3.777, 0.727, 2.313], [-5.036, 2.907, 2.313], [-1.258, 0.728, 3.854], [-2.518, 2.904, 3.855], [-5.035, -1.456, 3.855], [-1.263, 5.085, 3.855], [-2.518, -1.455, 3.854], [-3.774, 0.726, 3.857], [-5.036, 2.907, 3.856], [-5.036, 1.449, 4.362], [-3.776, -0.73, 4.368], [-5.037, -2.907, 4.37], [-3.776, 3.634, 4.367], [-1.26, -0.726, 4.366], [-1.259, 3.629, 4.369], [-2.514, 1.453, 4.371], [-5.036, 1.448, 5.908], [-3.777, -0.724, 5.916], [-3.775, 3.634, 5.915], [-1.258, -0.731, 5.911], [-5.038, -2.906, 5.921], [-1.259, 3.629, 5.916], [-2.515, 1.449, 5.922], [-6.293, 2.178, 6.402], [-3.778, 2.181, 6.402], [-2.513, 4.359, 6.427], [-3.779, -2.181, 6.407], [-2.513, -0.004, 6.428], [-5.036, -0.008, 6.426], [-1.261, 2.18, 6.442], [-2.514, 4.361, 7.983], [-2.515, -0.002, 7.982], [-5.026, -0.003, 7.986], [-3.774, 2.195, 7.994], [0.002, 0.003, 7.998], [-3.784, -2.178, 8.032], [-1.259, 2.18, 8.045], [-5.036, 2.908, 8.29], [-3.778, 0.739, 8.46], [-1.242, 5.089, 8.463], [-2.512, -1.457, 8.474], [-2.525, 2.919, 8.492], [-1.256, 0.717, 8.494], [-5.033, -1.445, 8.507], [-3.71, 0.88, 10.377], [-1.263, 5.118, 10.391], [-2.549, -1.514, 10.412], [-1.276, 0.582, 10.665], [-2.618, 3.012, 10.694], [-4.875, -1.266, 10.796], [-5.07, 2.331, 11.835], [-1.287, 2.134, 12.571], [-3.148, 0.33, 12.696], [-1.746, 4.641, 12.728], [-3.052, 2.729, 14.177], [-4.872, -1.173, 14.194], [-0.784, 0.417, 14.158], [-2.454, -1.489, 14.304], [-5.006, 1.321, 14.196], [-1.227, 2.079, 15.855], [-1.723, 4.66, 15.806], [-3.142, 0.405, 15.806], [-3.819, -3.153, 15.946], [-2.889, 2.69, 17.516], [-4.916, -1.032, 17.472], [-0.929, 0.312, 17.58], [-2.512, -1.527, 17.509], [-5.038, 1.411, 17.548], [-1.192, 2.176, 19.18], [-1.674, 4.604, 19.217], [-3.288, 0.449, 19.183], [-3.772, -3.04, 19.156], [-2.924, 2.674, 20.926], [-4.853, -1.1, 20.966], [-0.95, 0.36, 20.687], [-2.479, -1.565, 20.816], [-5.029, 1.381, 20.755]]}}], "notes_on_the_results": {"notes": ["the search could add or remove atoms at the chemical potentials given, as if from a reservoir, and the interface energy includes what that gained; had the two crystals been their only source, with pure elements left over, the same cells would give 4.29 J/m², or less if those elements reacted in turn"]}, "run_times": ["structure search with the learned potential PET-MAD (182 atoms): 1,068 s on 16 vCPUs (AMD EPYC).", "r²SCAN relaxation in our DFT code (182 atoms): 389 s on 16 vCPUs (AMD EPYC).", "r²SCAN single point in our DFT code (182 atoms): 1,450 s on 16 vCPUs (Intel Xeon)."]}